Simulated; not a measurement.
{"reaction": "AuCl(PF3) → AuCl + PF3", "what": "Loss of PF3 from chloro(trifluorophosphine)gold as a neutral molecule, in the gas", "ligands": {"PF3": "trifluorophosphine"}, "about": "Each species is calculated as one uncharged molecule in vacuum, in its lowest form found, whatever its form in a real solid, liquid or vapour. Molecules are chosen to fill series, and some have never been made.", "series": ["Loss of PF3 from MCl(PF3) as a neutral molecule, in the gas", "Loss of L from AuClL as a neutral molecule, in the gas"], "method": {"program": "The DFT code, in Gaussian basis sets, with all electrons and scalar relativity (X2C).", "structures": "Shapes, conformers and spins were searched with the learned potential OrbMol-v2. The lowest few of each spin were then relaxed in PBE0-D3(BJ), which also gave the harmonic vibrations. That used x2c-TZVPPall on C and H, and the energies' basis on other atoms.", "energies": "Single points on those structures, each with a search for lower electronic states, in x2c-TZVPPall (quadruple zeta from K on) with added diffuse functions, and with no counterpoise correction. Open shells are unrestricted, and so is a singlet where that lowers it. Each species has the spin that is lowest in ωB97M-V, which is the main method. ωB97M(2) is a double hybrid. Its second-order term can fail badly for a partly filled d shell, above all in the first row.", "CCSD(T)": "On restricted Hartree–Fock orbitals, in x2c-TZVPPall, plus MP2's change on going to x2c-QZVPPall with added diffuse functions. Hf to Hg instead have cc-pwCVTZ-PP and cc-pwCVQZ-PP, with core potentials. The valence is correlated, with any shells just under it, and the rest is frozen. It isn't extrapolated to a complete basis.", "thermal_terms": "An ideal gas at 1 bar, of rigid rotors with PBE0-D3(BJ)'s unscaled harmonic vibrations. The entropy of modes under about 100 cm⁻¹ is damped by Grimme's formula. Only one conformer counts, so entropies and free energies of floppy molecules are rough. All the methods share these terms, and the spin–orbit shift.", "charges_and_bond_orders": "Intrinsic charges and spin populations come from the DFT code's own form of intrinsic atomic orbitals, and bond orders are Wiberg–Mayer indices in similar orbitals.", "spin_orbit_coupling": "Its shift is that of self-consistent two-component PBE0, in a triple-zeta basis with spin–orbit core potentials on heavy atoms. A light degenerate radical has its first-order lowering instead, and a free F, Cl or Br atom has its hydride's shift plus that lowering (an atom's from the DFT code's built-in PBE atom)."}, "check_against_measurements": "On 25 measured binding enthalpies of neutral ligands (mostly CO on transition metals, and amines and ethers on group 13), ωB97M-V is off by a mean of 13 kJ/mol (12%), and misses the marks that were set beforehand. Its changes between like molecules are 52% off, and 23 of the 27 clear ones have the right sign. The other methods' mean errors are PBE0-D3(BJ) 14% (a miss), r²SCAN-D4 17% (a miss), ωB97M(2) 27% (a miss), CCSD(T) 9.9% on 18. CCSD(T)'s leaves out 2 cases with a free Cu atom or opposed spins, withheld by a rule made after this check showed that such values can be far off.", "check_of_the_search": "Of 139 random reactions that were searched again, with 2.5 times the effort and other random starts, 0 of 263 species and 2 of 32 saddles came out over 4 kJ/mol lower. The largest fall in a barrier was 41 kJ/mol (13%). The reaction enthalpies moved by a mean of 0.1 kJ/mol (0.04%). That leaves out 1 whose repeat hadn't ended.", "products_less_reactants": {"enthalpy_at_298_K_kJ_per_mol": {"ωB97M-V": 208.7, "PBE0-D3(BJ)": 229.4, "r²SCAN-D4": 252.7, "ωB97M(2)": 225.2, "CCSD(T)": 225.3}, "agreement": "The 5 values agree on its sign. They span 44 kJ/mol, or 21% of ωB97M-V's.", "its_parts_kJ_per_mol": {"ωB97M-V electronic energy": 210.7, "spin–orbit shift": 4.1, "PBE0-D3(BJ) zero-point energy": -7.0, "heating to 298 K": 0.8}, "PBE0-D3(BJ)_entropy_at_298_K_J_per_mol_K": 161, "ωB97M-V_Gibbs_energy_at_1_bar_kJ_per_mol": {"298 K": 161, "500 K": 127, "700 K": 94}, "D3(BJ)_dispersion's_part_of_PBE0's_value_kJ_per_mol": 7.8}, "the_broken_bond_in_PBE0-D3(BJ)": {"ligand": "PF3", "distances_Å": {"Au–P": 2.162}, "bond_order": 0.73, "relaxed_force_constant_N_per_m": 275, "ligand's_intrinsic_charge_e": 0.21, "ligand's_Bader_charge_e": 0.3, "electronic_energy_to_part_the_unrelaxed_fragments_kJ_per_mol": 238, "their_relaxation_afterwards_kJ_per_mol": {"the rest": 0, "the ligand": -6}}, "ceilings_on_the_rate": {"method": "A rough ceiling, as no path was searched: the equilibrium constant, times the rate at which the two products would rejoin if every collision of hard spheres 5 Å across did so, and at most kT/h. A barrier to rejoining, a change of spin or the need to line up makes the real rate lower, perhaps by powers of ten. It's the forward rate alone, in the high-pressure limit, so a small molecule at a reactor's pressure can be far slower, and a surface far faster. The rates aren't checked against measurements, and an error of 10 kJ/mol changes one 8-fold at 300 °C. The methods share their entropies, whose error can be tenfold too, and isn't in the spread.", "200 °C": {"log10_of_the_rate_per_s": {"ωB97M-V": -4.8, "PBE0-D3(BJ)": -7.1, "r²SCAN-D4": -9.7, "ωB97M(2)": -6.7, "CCSD(T)": -6.7}, "spread_across_methods_in_powers_of_ten": 4.9, "in_ωB97M-V": {"set_by": "the products' parting", "ΔH_kJ_per_mol": 207, "log10_of_the_prefactor_of_exp(−ΔH/RT)_per_s": 18.0}}, "300 °C": {"log10_of_the_rate_per_s": {"ωB97M-V": -0.8, "PBE0-D3(BJ)": -2.7, "r²SCAN-D4": -4.8, "ωB97M(2)": -2.3, "CCSD(T)": -2.3}, "spread_across_methods_in_powers_of_ten": 4.0, "in_ωB97M-V": {"set_by": "the products' parting", "ΔH_kJ_per_mol": 206, "log10_of_the_prefactor_of_exp(−ΔH/RT)_per_s": 18.0}}, "400 °C": {"log10_of_the_rate_per_s": {"ωB97M-V": 2.0, "PBE0-D3(BJ)": 0.4, "r²SCAN-D4": -1.4, "ωB97M(2)": 0.7, "CCSD(T)": 0.7}, "spread_across_methods_in_powers_of_ten": 3.4, "in_ωB97M-V": {"set_by": "the products' parting", "ΔH_kJ_per_mol": 205, "log10_of_the_prefactor_of_exp(−ΔH/RT)_per_s": 17.9}}}, "species": [{"species": "AuCl(PF3)", "name": "chloro(trifluorophosphine)gold", "formula": "AuClF3P", "spin": "singlet", "starts_relaxed": {"by the learned potential": 40, "by DFT, until clearly higher": 3}, "in_PBE0-D3(BJ)": {"bonds_to_the_centre": [{"ligand": "Cl", "count": 1, "distances_Å": {"Au–Cl": 2.233}, "bond_order": 0.52, "relaxed_force_constant_N_per_m": 258, "ligand's_intrinsic_charge_e": -0.59}, {"ligand": "PF3", "count": 1, "distances_Å": {"Au–P": 2.162}, "bond_order": 0.73, "relaxed_force_constant_N_per_m": 275, "ligand's_intrinsic_charge_e": 0.21}], "angles_degrees": {"Cl–Au–P": [180]}, "centre's_charge_e": {"intrinsic": 0.38, "Bader": 0.19}, "dipole_moment_D": 4.15, "highest_filled_level_eV": -8.21, "orbital_gap_eV": 6.49, "zero_point_energy_kJ_per_mol": 31.7, "entropy_at_298_K_J_per_mol_K": 365, "strongest_harmonic_infrared_bands_[cm⁻¹,km/mol]": [[212, 1], [380, 62], [533, 96], [931, 435], [943, 314]], "atoms_Å": "Au 0.000 0.000 0.000; Cl -2.065 -0.111 0.842; F 3.135 -0.606 -0.047; P 2.000 0.105 -0.815; F 2.240 -0.474 -2.226; F 2.637 1.500 -0.992"}}, {"species": "AuCl", "name": "gold monochloride", "formula": "AuCl", "spin": "singlet", "spins_tried": ["singlet", "triplet"], "starts_relaxed": {"by the learned potential": 14, "by DFT, until clearly higher": 2}, "in_PBE0-D3(BJ)": {"bonds_to_the_centre": [{"ligand": "Cl", "count": 1, "distances_Å": {"Au–Cl": 2.212}, "bond_order": 0.87, "relaxed_force_constant_N_per_m": 243, "ligand's_intrinsic_charge_e": -0.42}], "centre's_charge_e": {"intrinsic": 0.42, "Bader": 0.36}, "dipole_moment_D": 3.75, "highest_filled_level_eV": -8.01, "orbital_gap_eV": 4.24, "zero_point_energy_kJ_per_mol": 2.2, "entropy_at_298_K_J_per_mol_K": 252, "strongest_harmonic_infrared_bands_[cm⁻¹,km/mol]": [[371, 10]], "atoms_Å": "Au 0.000 0.000 0.000; Cl 0.393 0.899 1.983"}}, {"species": "PF3", "name": "phosphorus trifluoride", "formula": "F3P", "smiles": "FP(F)F", "spin": "singlet"}], "run_times": ["search over shapes, conformers and spins, with the learned potential OrbMol-v2, 3 runs (2 to 6 atoms): 10 to 23 s each on 4 vCPUs (AMD EPYC, Intel Xeon).", "PBE0-D3(BJ) relaxations and vibrations, in the DFT code, 3 runs (2 to 6 atoms): 23 to 587 s each on 4 vCPUs (AMD EPYC).", "single points in four functionals, with PBE0's charges and bond orders, in the DFT code, 3 runs (2 to 6 atoms): 13 to 106 s each on 4 vCPUs (AMD EPYC).", "PBE0 single points without and with spin–orbit coupling, in the DFT code, 3 runs (2 to 6 atoms): 4 to 10 s each on 4 vCPUs (AMD EPYC).", "CCSD(T) in a triple-zeta basis, and MP2 in a quadruple-zeta one, in the DFT code (6 atoms): 80 s on 16 vCPUs (AMD EPYC).", "CCSD(T) in a triple-zeta basis, and MP2 in a quadruple-zeta one, in the DFT code (2 atoms): 7 s on 8 vCPUs (AMD EPYC).", "CCSD(T) in a triple-zeta basis, and MP2 in a quadruple-zeta one, in the DFT code (4 atoms): 8 s on 4 vCPUs (AMD EPYC).", "PBE0-D3(BJ) single points of the two unrelaxed fragments, in the DFT code (2 atoms): 16 s on 4 vCPUs (AMD EPYC)."]}